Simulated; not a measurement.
{"formula": "SrCaMn(PO4)2", "space_group": "P-1", "property": "relaxed structure and formation energy", "method": {"name": "r²SCAN+U (U = 1.7 eV on Mn)", "program": "dft", "known_error": "On oxides and halides with a U in our tests, it missed measured formation enthalpies by 0.03 eV per atom and volumes by 1% on average. Its competing phases and elements may have used any of our builds. Put on one zero, their energies agreed within 0.13 meV per atom in nine of ten, but about one magnetic run in fifty ended in another state."}, "notes": ["A learned potential took the relaxation's first steps, and DFT finished it. No distortion of lower symmetry was looked for, except any that an order of spins or orbitals brings, so the crystal may be unstable against one.", "The hull is built from a list of measured and predicted phases of these elements, in the same method. Most of those were relaxed by a learned potential and then loosely by DFT, which in a few left the potential's cell as it was.", "The energies of the metals with a U, and of O₂, F₂ and Cl₂, each have a shift that is fitted to measured formation enthalpies.", "A label such as P1 counts that element's sites, in the structure's order.", "Our list of phases has no other structure of this formula, so none was compared.", "The relaxed crystal is itself among the listed phases, one from the Materials Project.", "Its gap is called direct or indirect in the zone of the magnetic cell, which is twice as large as the crystal's primitive cell and folds its bands.", "In our tests on oxides of divalent Mn or Ni, the gap in r²SCAN with a U was mostly too narrow, by up to 1.8 eV.", "r²SCAN+U can choose the wrong magnetic order, or give one to a crystal that really has none."], "structure": {"cell": {"a": 5.67, "b": 6.88, "c": 9.527, "alpha": 108.96, "beta": 101.29, "gamma": 98.74}, "sites": [["Sr", "2i", 0.2342, 0.1936, 0.4392], ["Ca", "2i", 0.4863, 0.5765, 0.8349], ["Mn", "2i", 0.1326, 0.8369, 0.0598], ["P", "2i", 0.1192, 0.5881, 0.2851], ["P", "2i", 0.3356, 0.0344, 0.7984], ["O", "2i", 0.0838, 0.427, 0.1194], ["O", "2i", 0.1096, 0.4545, 0.6574], ["O", "2i", 0.1222, 0.9639, 0.8654], ["O", "2i", 0.1682, 0.8094, 0.2779], ["O", "2i", 0.2358, 0.0049, 0.6312], ["O", "2i", 0.3517, 0.5542, 0.3815], ["O", "2i", 0.4653, 0.096, 0.1857], ["O", "2i", 0.4694, 0.2679, 0.9025]], "relaxed_in": "r²SCAN+U (U = 1.7 eV on Mn)", "before_relaxation": {"source": "a calculated one from the Materials Project", "space_group": "P-1", "cell": {"a": 5.759, "b": 6.968, "c": 9.694, "alpha": 109.51, "beta": 101.39, "gamma": 98.64}, "sites": [["Sr", "2i", 0.2375, 0.1926, 0.4444], ["Ca", "2i", 0.4974, 0.5799, 0.8377], ["Mn", "2i", 0.1367, 0.8417, 0.0619], ["P", "2i", 0.1124, 0.5869, 0.2817], ["P", "2i", 0.337, 0.0332, 0.7983], ["O", "2i", 0.0803, 0.424, 0.1175], ["O", "2i", 0.119, 0.4513, 0.6646], ["O", "2i", 0.13, 0.9672, 0.8691], ["O", "2i", 0.1664, 0.8083, 0.2764], ["O", "2i", 0.2318, 0.0038, 0.6333], ["O", "2i", 0.3406, 0.553, 0.3802], ["O", "2i", 0.4667, 0.1001, 0.1913], ["O", "2i", 0.4769, 0.2661, 0.903]]}}, "values": {"formation_energy_eV_per_atom": -2.959, "energy_above_hull_meV_per_atom": 16, "band_gap_eV": 4.51, "gap_is_direct": true, "least_direct_gap_eV": 4.51, "density_g_per_cm3": 3.69, "volume_Å3_per_atom": 12.89, "magnetic_order": "antiferromagnetic", "kind_of_order_is_decided_in_this_method": true, "net_moment_μB_per_formula_unit": 0.0, "dimensions_of_bonding": 3, "is_polar": false, "nearest_neighbours_Å": {"P–O": 1.52, "Mn–O": 2.05, "Ca–O": 2.29, "Sr–O": 2.51}, "neighbours": {"Sr": "8 O at 2.51 to 2.95 Å", "Ca": "6 O at 2.29 to 2.40 Å", "Mn": "6 O at 2.05 to 2.47 Å", "P1 and P2": "4 O at 1.52 to 1.56 Å", "O1": "1 P at 1.56 Å, 1 Mn at 2.05 Å (P–O–Mn 148°) and 1 Ca at 2.40 Å", "O2": "1 P at 1.53 Å, 1 Ca at 2.29 Å and 1 Sr at 2.56 Å", "O3": "1 P at 1.56 Å, 2 Mn at 2.20 and 2.28 Å and 1 Sr at 2.95 Å", "O4": "1 P at 1.53 Å, 1 Mn at 2.12 Å (P–O–Mn 119°) and 1 Sr at 2.51 Å", "O5": "1 P at 1.52 Å and 2 Sr at 2.56 and 2.65 Å", "O6": "1 P at 1.55 Å, 1 Ca at 2.39 Å and 2 Sr at 2.59 and 2.73 Å", "O7": "1 P at 1.56 Å, 1 Mn at 2.21 Å, 1 Ca at 2.30 Å and 1 Sr at 2.91 Å", "O8": "1 P at 1.56 Å, 2 Ca at 2.32 and 2.40 Å and 1 Mn at 2.47 Å"}, "shortest_distances_of_other_pairs_Å": {"Mn–Mn": 3.26, "Ca–Mn": 3.48, "Sr–Mn": 3.52, "Ca–Ca": 3.61, "Sr–Ca": 3.67}, "lowest_mixture_of_other_formulas": [{"formula": "SrMn2(PO4)2", "space_group": "P-1", "share_of_atoms": 0.5, "formation_energy_eV_per_atom": -2.712, "structure_is_from": "the Materials Project"}, {"formula": "Ca3(PO4)2", "space_group": "R3", "share_of_atoms": 0.333, "formation_energy_eV_per_atom": -3.229, "structure_is_from": "the Materials Project"}, {"formula": "Sr3(PO4)2", "space_group": "R-3m", "share_of_atoms": 0.167, "formation_energy_eV_per_atom": -3.253, "structure_is_from": "the Materials Project"}], "energy_above_that_mixture_meV_per_atom": 16}, "notes_on_the_results": {"notes": ["Through its 8 O, Sr shares a face with 1 Mn, edges with 2 Sr, 2 Ca and 1 P, and corners with 1 Mn and 6 P. Through its 6 O, Ca shares edges with 2 Sr, 1 Ca and 1 P, and corners with 4 Mn and 4 P. Through its 6 O, Mn shares a face with 1 Sr, edges with 1 Mn and 1 P, and corners with 1 Sr, 4 Ca and 4 P. Through its 4 O, P1 shares an edge with 1 Ca, and corners with 4 Sr, 1 Ca and 2 Mn. Through its 4 O, P2 shares edges with 1 Sr and 1 Mn, and corners with 2 Sr, 3 Ca and 2 Mn.", "The formation energy is relative to fcc Sr (ferromagnetic in r²SCAN, unlike the real metal; the moments lower that metal by about 8 meV per Sr atom), fcc Ca, Mn's fitted energy, black P (measured enthalpies usually start from red P or else from white P, which lies higher) and O₂'s fitted energy.", "Occupations of the d shells' natural orbitals, out of 1 for each spin, with U = 1.7 eV on Mn: Mn, majority 1.00 × 3, 0.99 × 2 and minority 0.09, 0.07, 0.04, 0.03, 0.02."]}, "run_times": {"relaxation_and_ground_state": ["The learned potential PET-OMat, first guess at the structure, which DFT may not use (26 atoms): 13 s on 4 vCPUs (Intel Xeon).", "r²SCAN+U single point, 26 runs (spin-polarised): from 10 s (26 atoms, 40 k-points, light settings) to 61 s (52 atoms, 72 k-points) on 16 vCPUs (AMD EPYC), summing to 8.3 min.", "r²SCAN+U relaxation (26 atoms, 36 k-points, spin-polarised, 6 steps): 23 s on 16 vCPUs (AMD EPYC).", "r²SCAN+U single point with band energies, 2 runs (52 atoms, 72 k-points, spin-polarised): 83 s (bands at 29 k-points) and 2.4 min (bands at 81 k-points) on 16 vCPUs (AMD EPYC).", "Together these used 3.4 vCPU-hours."]}}